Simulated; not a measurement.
{"series": "Ions by the loss of Br from RuBr2(CO)ₙ, in the gas", "what_changes": "the number of CO ligands, n", "about": "These values are gathered from the members' own records, and the series may have further members that aren't given here. A pair of members is compared in the methods that have both. The methods disagree on it if two put it in opposite orders, each by more than any stated margin, and it's otherwise too close to tell if one is within that margin. Signs are counted likewise. A percentage is null where the mean size is within the margin. Agreement between methods doesn't show that they're right.", "quantities": [{"quantity": "the threshold at 0 K of dissociative attachment, with the electron on what is lost, in eV", "methods_and_checks": ["A threshold is the least energy that an electron has to bring for the parts at rest, with no barrier or resonance calculated, and a negative one means that the step gives out energy. Single points in PySCF, in a triple-zeta basis with diffuse functions (quadruple zeta for CCSD(T)), on ωB97X-D3(BJ) structures, with a shared spin–orbit shift and, unless the value is vertical, zero-point energy. A member may never have been made. Each ion has the lowest form that any start reached. Other isomers weren't searched for, and may lie lower. Thresholds of attachment aren't checked against measurements."], "members": [{"member": "e⁻ + RuBr2 → RuBr + Br⁻", "ωB97M-V": -0.14, "PBE0-D3(BJ)": 0.12, "r²SCAN-D4": 0.29, "B2GP-PLYP-D3(BJ)": 0.07, "CCSD(T)": 0.14}, {"member": "e⁻ + RuBr2(CO) → RuBr(CO) + Br⁻", "note": "The doublet of RuBr(CO) lies too close to its quartet to be sure of its spin.", "ωB97M-V": -0.41, "PBE0-D3(BJ)": -0.29, "r²SCAN-D4": -0.13, "B2GP-PLYP-D3(BJ)": -0.32, "CCSD(T)": -0.41}, {"member": "e⁻ + RuBr2(CO)2 → RuBr(CO)2 + Br⁻", "ωB97M-V": -0.91, "PBE0-D3(BJ)": -0.8, "r²SCAN-D4": -0.72, "B2GP-PLYP-D3(BJ)": -0.73, "CCSD(T)": -0.81}, {"member": "e⁻ + RuBr2(CO)3 → RuBr(CO)3 + Br⁻", "ωB97M-V": -0.92, "PBE0-D3(BJ)": -0.74, "r²SCAN-D4": -0.62, "B2GP-PLYP-D3(BJ)": -0.62}, {"member": "e⁻ + RuBr2(CO)4 → RuBr(CO)4 + Br⁻", "ωB97M-V": -0.57, "PBE0-D3(BJ)": -0.65, "r²SCAN-D4": -0.7, "B2GP-PLYP-D3(BJ)": -0.57}], "agreement": {"margin": 0.05, "all methods": {"on_each_member's_sign": {"agree": 4, "disagree": 1}, "on_each_pair's_order": {"agree": 7, "disagree": 1, "too_close_to_tell": 2}}, "PBE0-D3(BJ) against ωB97M-V": {"on_each_member's_sign": {"agree": 4, "disagree": 1}, "on_each_pair's_order": {"agree": 9, "disagree": 0, "too_close_to_tell": 1}, "mean_difference": 0.118, "mean_absolute_difference_as_percent_of_the_mean_size": 25.4, "mean_absolute_difference_in_changes_between_members_as_percent_of_their_mean_size": 36.4}, "r²SCAN-D4 against ωB97M-V": {"on_each_member's_sign": {"agree": 4, "disagree": 1}, "on_each_pair's_order": {"agree": 7, "disagree": 1, "too_close_to_tell": 2}, "mean_difference": 0.214, "mean_absolute_difference_as_percent_of_the_mean_size": 45.1, "mean_absolute_difference_in_changes_between_members_as_percent_of_their_mean_size": 59.7}, "B2GP-PLYP-D3(BJ) against ωB97M-V": {"on_each_member's_sign": {"agree": 4, "disagree": 1}, "on_each_pair's_order": {"agree": 8, "disagree": 0, "too_close_to_tell": 2}, "mean_difference": 0.156, "mean_absolute_difference_as_percent_of_the_mean_size": 26.4, "mean_absolute_difference_in_changes_between_members_as_percent_of_their_mean_size": 35.0}, "CCSD(T) against ωB97M-V": {"on_each_member's_sign": {"agree": 2, "disagree": 1}, "on_each_pair's_order": {"agree": 3, "disagree": 0}, "mean_difference": 0.127, "mean_absolute_difference_as_percent_of_the_mean_size": 26.0, "mean_absolute_difference_in_changes_between_members_as_percent_of_their_mean_size": 36.4}}}, {"quantity": "the threshold at 0 K of dissociative ionisation, in eV", "methods_and_checks": ["A threshold is the least energy that an electron has to bring for the parts at rest, with no barrier or resonance calculated, and a negative one means that the step gives out energy. Single points in PySCF, in a triple-zeta basis with diffuse functions (quadruple zeta for CCSD(T)), on ωB97X-D3(BJ) structures, with a shared spin–orbit shift and, unless the value is vertical, zero-point energy. A member may never have been made. Each ion has the lowest form that any start reached. Other isomers weren't searched for, and may lie lower. The check that follows covers only the members that are marked as within it. On 16 measured thresholds of dissociative ionisation (of halomethanes, three hydrides and three carbonyls), ωB97M-V is off by a mean of 0.25 eV (2.1%), which passes the limit of 3% that was set beforehand, as do its trends."], "members": [{"member": "e⁻ + RuBr2 → RuBr⁺ + Br + 2 e⁻", "ωB97M-V": 11.33, "PBE0-D3(BJ)": 11.44, "r²SCAN-D4": 11.57, "B2GP-PLYP-D3(BJ)": 11.39, "CCSD(T)": 11.45}, {"member": "e⁻ + RuBr2(CO)2 → RuBr(CO)2⁺ + Br + 2 e⁻", "ωB97M-V": 10.9, "PBE0-D3(BJ)": 11.17, "r²SCAN-D4": 11.34, "B2GP-PLYP-D3(BJ)": 11.21, "CCSD(T)": 11.1}, {"member": "e⁻ + RuBr2(CO)3 → RuBr(CO)3⁺ + Br + 2 e⁻", "ωB97M-V": 10.34, "PBE0-D3(BJ)": 10.49, "r²SCAN-D4": 10.59, "B2GP-PLYP-D3(BJ)": 10.57}, {"member": "e⁻ + RuBr2(CO)4 → RuBr(CO)4⁺ + Br + 2 e⁻", "ωB97M-V": 10.16, "PBE0-D3(BJ)": 10.22, "r²SCAN-D4": 10.32, "B2GP-PLYP-D3(BJ)": 10.28}], "agreement": {"margin": 0.05, "all methods": {"on_each_member's_sign": {"agree": 4, "disagree": 0}, "on_each_pair's_order": {"agree": 6, "disagree": 0}}, "PBE0-D3(BJ) against ωB97M-V": {"on_each_member's_sign": {"agree": 4, "disagree": 0}, "on_each_pair's_order": {"agree": 6, "disagree": 0}, "mean_difference": 0.147, "mean_absolute_difference_as_percent_of_the_mean_size": 1.4, "mean_absolute_difference_in_changes_between_members_as_percent_of_their_mean_size": 16.5}, "r²SCAN-D4 against ωB97M-V": {"on_each_member's_sign": {"agree": 4, "disagree": 0}, "on_each_pair's_order": {"agree": 6, "disagree": 0}, "mean_difference": 0.272, "mean_absolute_difference_as_percent_of_the_mean_size": 2.6, "mean_absolute_difference_in_changes_between_members_as_percent_of_their_mean_size": 20.9}, "B2GP-PLYP-D3(BJ) against ωB97M-V": {"on_each_member's_sign": {"agree": 4, "disagree": 0}, "on_each_pair's_order": {"agree": 6, "disagree": 0}, "mean_difference": 0.18, "mean_absolute_difference_as_percent_of_the_mean_size": 1.7, "mean_absolute_difference_in_changes_between_members_as_percent_of_their_mean_size": 21.1}, "CCSD(T) against ωB97M-V": {"on_each_member's_sign": {"agree": 2, "disagree": 0}, "on_each_pair's_order": {"agree": 1, "disagree": 0}, "mean_difference": 0.16, "mean_absolute_difference_as_percent_of_the_mean_size": 1.4, "mean_absolute_difference_in_changes_between_members_as_percent_of_their_mean_size": 18.6}}}, {"quantity": "the threshold at 0 K of dissociative attachment, with the electron on what remains, in eV", "methods_and_checks": ["A threshold is the least energy that an electron has to bring for the parts at rest, with no barrier or resonance calculated, and a negative one means that the step gives out energy. Single points in PySCF, in a triple-zeta basis with diffuse functions (quadruple zeta for CCSD(T)), on ωB97X-D3(BJ) structures, with a shared spin–orbit shift and, unless the value is vertical, zero-point energy. A member may never have been made. Each ion has the lowest form that any start reached. Other isomers weren't searched for, and may lie lower. Thresholds of attachment aren't checked against measurements."], "members": [{"member": "e⁻ + RuBr2 → RuBr⁻ + Br", "ωB97M-V": 1.82, "PBE0-D3(BJ)": 2.03, "r²SCAN-D4": 2.09, "B2GP-PLYP-D3(BJ)": 1.89, "CCSD(T)": 1.82}, {"member": "e⁻ + RuBr2(CO)2 → RuBr(CO)2⁻ + Br", "ωB97M-V": -0.24, "PBE0-D3(BJ)": -0.17, "r²SCAN-D4": -0.12, "B2GP-PLYP-D3(BJ)": -0.66, "CCSD(T)": -0.51}, {"member": "e⁻ + RuBr2(CO)3 → RuBr(CO)3⁻ + Br", "ωB97M-V": -0.27, "PBE0-D3(BJ)": -0.28, "r²SCAN-D4": -0.29, "B2GP-PLYP-D3(BJ)": -0.64}, {"member": "e⁻ + RuBr2(CO)4 → RuBr(CO)4⁻ + Br", "ωB97M-V": -0.01, "PBE0-D3(BJ)": -0.18, "r²SCAN-D4": -0.29, "B2GP-PLYP-D3(BJ)": -0.41}], "agreement": {"margin": 0.05, "all methods": {"on_each_member's_sign": {"agree": 3, "disagree": 0, "too_close_to_tell": 1}, "on_each_pair's_order": {"agree": 3, "disagree": 1, "too_close_to_tell": 2}}, "PBE0-D3(BJ) against ωB97M-V": {"on_each_member's_sign": {"agree": 3, "disagree": 0, "too_close_to_tell": 1}, "on_each_pair's_order": {"agree": 4, "disagree": 0, "too_close_to_tell": 2}, "mean_difference": 0.025, "mean_absolute_difference_as_percent_of_the_mean_size": 19.7, "mean_absolute_difference_in_changes_between_members_as_percent_of_their_mean_size": 18.8}, "r²SCAN-D4 against ωB97M-V": {"on_each_member's_sign": {"agree": 3, "disagree": 0, "too_close_to_tell": 1}, "on_each_pair's_order": {"agree": 3, "disagree": 1, "too_close_to_tell": 2}, "mean_difference": 0.0225, "mean_absolute_difference_as_percent_of_the_mean_size": 29.5, "mean_absolute_difference_in_changes_between_members_as_percent_of_their_mean_size": 27.5}, "B2GP-PLYP-D3(BJ) against ωB97M-V": {"on_each_member's_sign": {"agree": 3, "disagree": 0, "too_close_to_tell": 1}, "on_each_pair's_order": {"agree": 5, "disagree": 0, "too_close_to_tell": 1}, "mean_difference": -0.28, "mean_absolute_difference_as_percent_of_the_mean_size": 53.8, "mean_absolute_difference_in_changes_between_members_as_percent_of_their_mean_size": 23.1}, "CCSD(T) against ωB97M-V": {"on_each_member's_sign": {"agree": 2, "disagree": 0}, "on_each_pair's_order": {"agree": 1, "disagree": 0}, "mean_difference": -0.135, "mean_absolute_difference_as_percent_of_the_mean_size": 13.1, "mean_absolute_difference_in_changes_between_members_as_percent_of_their_mean_size": 13.1}}}]}